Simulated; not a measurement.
{"material": "amorphous Sn₅₂In₂₆Ga₂₂ oxide", "nominal_atomic_percent": {"Ga": 7.97, "In": 9.42, "O": 63.77, "Sn": 18.84}, "how_its_cells_were_made": "The learned potential PET-MAD-S 1.6 cooled 6 melts of about 101 atoms (starting temperature 3500 to 4000 K) at 78 to 250 K/ps, with its pressure corrected to DFT's, to 45% of their starting temperature, and then to 300 K in a few ps. VASP, in r²SCAN+rVV10 without spin, then relaxed each glass's atoms and volume at 0 K. Springs kept the hot anions from pairing. So fast a quench leaves more disorder than a real glass has, and the composition may really crystallise or unmix.", "cells": 6, "density": {"method": "The volume that VASP's r²SCAN+rVV10 gave after the learned potential's quench.", "known_error": "It was 4% from the measured density (root mean square) in 45 oxide glasses and dense films.", "g_per_cm3": 6.42}, "thermal_conductivity": {"method": "Calculated by the harmonic theory of Allen and Feldman, in r²SCAN+rVV10 without spin, by our plane-wave PAW DFT code. That relaxed each cell's atoms again at its volume, to 0.003 eV/Å, and found its force constants by perturbation theory, at 500 eV and Γ. They were interpolated to 4×4×4 wavevectors, with the long-ranged forces of the Born charges. A mode's diffusivity sums its couplings to the others by the heat flux, and we gave that sum's delta function a Gaussian's standard deviation of 1 to 1.1 meV, which is four spacings of the lower half of the modes. The modes have Bose–Einstein statistics, and the structure is frozen at every temperature. Anharmonicity, the long free paths of sound waves, any electrons' heat and a film's interfaces are left out.", "known_error": "It usually reads low, and it failed its check on films. For about 55 bulk oxide glasses at room temperature, it gave a median 0.8 of the measured value, and 0.65 to 1.1 for eight in ten. About a quarter of those were measured as diffusivities, which we multiplied by our own heat capacities. For 19 oxide and nitride films the median was 0.8 too, but that range was 0.5 to 1.6, and it predicted the changes between one laboratory's films no better than assuming none. In–Zn and In–Ga–Zn oxides read 0.45 to 0.75, and no oxide of Hf or Zr could be checked. Other temperatures are nearly unchecked, and the cold values can be much lower still, as Si₃N₄'s was at 100 K.", "numerical_tests": "In tests on three to fourteen oxide cells each, other k-points, a higher cutoff or HSE06 moved the value at 300 K by under 2%. Twice the atoms moved Al₂O₃'s by 2%, and SiO₂'s by −1 ± 8%. VASP's force constants, with our own sum, agreed within 3% in two cells.", "at_300_k_w_per_m_k": 0.806, "its_standard_error_over_the_cells": 0.02, "by_cell_at_300_k_w_per_m_k": {"1": 0.822, "2": 0.854, "3": 0.73, "4": 0.828, "5": 0.819, "6": 0.784}, "thermal_diffusivity_at_300_k_mm2_per_s": 0.325, "by_temperature_w_per_m_k": {"100 K": 0.436, "150 K": 0.582, "200 K": 0.684, "250 K": 0.756, "300 K": 0.806, "400 K": 0.868, "500 K": 0.902, "600 K": 0.922}}, "minimum_thermal_conductivity": {"method": "Cahill and Pohl's formula, for comparison, with the speeds of sound from Voigt's averages of VASP's r²SCAN+rVV10 elastic constants. For those a learned potential proposed how the ions follow a strain.", "known_error": "For about 75 oxides and nitrides, the value at 300 K was a median 1.0 times the measured one, and 0.7 to 1.6 for eight in ten. Such cells' Young's moduli average about a fifth under the measured ones, so the speeds are probably a tenth low.", "longitudinal_and_transverse_speeds_km_per_s": [5.24, 2.7], "at_300_k_w_per_m_k": 0.96, "at_high_temperature_w_per_m_k": 1.1}, "thermodynamics": {"method": "Our harmonic sums over the same r²SCAN+rVV10 modes of our DFT code, at constant volume.", "known_error": "They weren't checked against measurements. They leave out anharmonicity, expansion, the glass transition and the configurational entropy.", "heat_capacity_j_per_g_k": {"100 K": 0.164, "150 K": 0.243, "200 K": 0.306, "250 K": 0.352, "300 K": 0.387, "400 K": 0.43, "500 K": 0.455, "600 K": 0.47}, "vibrational_entropy_at_300_k_j_per_k_and_mole_of_atoms": 20.1, "zero_point_energy_mev_per_atom": 67.4}, "vibrations": {"method": "Our sums over the same harmonic r²SCAN+rVV10 modes and Allen–Feldman diffusivities of our DFT code, with the cells pooled. A participation ratio is 1 where all atoms share a mode's energy equally.", "known_error": "They weren't checked against measurements. In four cells of various glasses, VASP's wavenumbers agreed within about 5 cm⁻¹ (root mean square). So small a cell describes the lowest band poorly, and overstates a localised mode's participation ratio.", "columns": ["per cent of the modes", "their mean diffusivity in mm²/s", "per cent of the conductivity at 300 K", "their mean participation ratio at Γ", "per cent of the infrared intensity at Γ, by the Born charges of every cell"], "by_wavenumber_per_cm": {"0 to 50": [1.5, 0.884, 5.4, 0.14, 0.1], "50 to 100": [7.5, 0.516, 15.5, 0.27, 0.9], "100 to 150": [10.3, 0.438, 17.8, 0.31, 2.0], "150 to 200": [9.8, 0.393, 14.7, 0.38, 3.7], "200 to 250": [9.4, 0.317, 10.9, 0.4, 6.4], "250 to 300": [8.2, 0.262, 7.6, 0.39, 8.5], "300 to 350": [6.5, 0.212, 4.6, 0.33, 8.4], "350 to 400": [5.2, 0.192, 3.1, 0.26, 8.9], "400 to 450": [5.8, 0.231, 3.9, 0.25, 11.1], "450 to 500": [6.3, 0.255, 4.3, 0.28, 13.3], "500 to 550": [5.8, 0.259, 3.7, 0.27, 11.8], "550 to 600": [6.1, 0.241, 3.3, 0.24, 8.6], "600 to 650": [5.5, 0.232, 2.6, 0.22, 6.8], "650 to 700": [5.0, 0.191, 1.7, 0.18, 4.4], "700 to 750": [3.8, 0.111, 0.7, 0.11, 2.3], "750 to 800": [2.4, 0.059, 0.2, 0.06, 1.8], "800 to 850": [0.9, 0.021, 0.0, 0.03, 0.8], "850 to 900": [0.1, 0.013, 0.0, 0.01, 0.1]}}, "dielectric_response": {"method": "Perturbation theory in r²SCAN+rVV10 by our DFT code, on a shifted 2×2×2 mesh, with the ions' part from the harmonic modes at Γ. One soft mode can dominate that part in a cell, so these are medians over every cell.", "known_error": "These weren't themselves checked against measurements. In 356 oxide cells both constants were a median 2% above those of a method in VASP, whose static constant erred by about 25% against measured oxides. That one was 1.6 to 1.8 times too high for five of nine films with much La or Zr, and only 0.4 to 0.6 of the four highest measured constants, those of Nb₂O₅, SrTa₂O₆, LaLuO₃ and a bismuth borate.", "electronic_dielectric_constant": 4.24, "static_dielectric_constant": 14.2, "mean_born_charges_e": {"Ga": 3.05, "In": 3.34, "O": -2.08, "Sn": 4.06}}, "notes_on_the_results": {"remarks": ["1 of the 6 melts showed Bragg peaks at first, and ended amorphous only when cooled again, faster."]}, "run_times": ["r²SCAN+rVV10 relaxation, perturbation theory with a field and Allen–Feldman sums in our DFT code, 6 runs (97 to 102 atoms): 497 to 761 s each on 16 vCPUs (AMD EPYC)."]}